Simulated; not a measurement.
{"formula": "KBa2P5O15", "space_group": "Pc", "property": "band gap under pressure", "method": {"name": "r²SCAN, from cells of slightly less and more volume with the shape and atoms relaxed, at 0 K", "program": "dft", "known_error": "In our tests of r²SCAN on nine mostly stiff crystals without moments, the gap's dE/d ln V was on average 1.0 eV from the measured one and its dE/dP 7 meV per GPa, though a soft crystal's error per GPa can be many times that."}, "notes": ["The remaining notes are on the crystal's structure and ground state.", "The gap in r²SCAN is typically 20 to 30% too narrow, by our tests."], "structure": {"cell": {"a": 8.651, "b": 7.33, "c": 13.798, "beta": 128.36}, "sites": [["K", "2a", 0, 0.1435, 0.0025], ["Ba", "2a", 0.1784, 0.336, 0.3782], ["Ba", "2a", 0.5906, 0.3711, 0.2899], ["P", "2a", 0.091, 0.3999, 0.6072], ["P", "2a", 0.3821, 0.1611, 0.9825], ["P", "2a", 0.4149, 0.8465, 0.2823], ["P", "2a", 0.7582, 0.3464, 0.6189], ["P", "2a", 0.8024, 0.0477, 0.1854], ["O", "2a", 0.1966, 0.4483, 0.1984], ["O", "2a", 0.2381, 0.2337, 0.6443], ["O", "2a", 0.2753, 0.0048, 0.4737], ["O", "2a", 0.3237, 0.2132, 0.8508], ["O", "2a", 0.3558, 0.3296, 0.0324], ["O", "2a", 0.4159, 0.0475, 0.2714], ["O", "2a", 0.5743, 0.3544, 0.4882], ["O", "2a", 0.5945, 0.2641, 0.8328], ["O", "2a", 0.6101, 0.1166, 0.0546], ["O", "2a", 0.7609, 0.166, 0.6845], ["O", "2a", 0.8145, 0.1231, 0.2905], ["O", "2a", 0.8112, 0.5, 0.7049], ["O", "2a", 0.9367, 0.3012, 0.6159], ["O", "2a", 0.9699, 0.0834, 0.1843], ["O", "2a", 0.9908, 0.4439, 0.4748]], "relaxed_in": "r²SCAN", "starting_structure": "a measured one from the Crystallography Open Database"}, "values": {"gap_slope_with_pressure_meV_per_GPa": 71.1, "gap_slope_with_log_volume_eV": -2.97, "least_direct_gap_slope_with_log_volume_eV": -3.25, "hydrostatic_bulk_modulus_GPa": 41.8}, "ground_state": {"method": "r²SCAN", "program": "dft", "energy_above_hull_meV_per_atom": 6, "band_gap_eV": 5.99, "magnetic_order": "none"}, "notes_on_the_results": {"notes": ["With 2% less and more volume (steps of 0.02 in ln V), and the shape and atoms relaxed, the pressure changes by +0.89 and −0.79 GPa, which is a bulk modulus of 41.8 GPa. Each 1% of volume changes a by 0.27%, b by 0.34% and c by 0.40%, and the angles too.", "The r²SCAN gap changes by +60 meV when squeezed and by −59 meV when stretched, so dE/d ln V is −2.97 eV and dE/dP is 71.1 meV per GPa.", "The least direct gap changes by +66 meV when squeezed and by −64 meV when stretched, so its dE/d ln V is −3.25 eV and its dE/dP is 77.8 meV per GPa."]}, "run_times": {"this_property": ["r²SCAN relaxation in a fixed cell, 7 runs (46 atoms, 75 k-points): from 79 s (5 steps) to 3.1 min (9 steps) on 16 vCPUs (AMD EPYC), summing to 14 min.", "r²SCAN single point with band energies, 3 runs (46 atoms, 18 k-points): from 40 s (bands at 39 k-points) to 48 s (bands at 48 k-points) on 16 vCPUs (AMD EPYC), summing to 2.2 min.", "Together these used 4.5 vCPU-hours."]}}